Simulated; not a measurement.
{"formula": "Er7IrI12", "space_group": "R-3", "property": "effective masses", "method": {"name": "r²SCAN+rVV10 without spin–orbit coupling or phonons, as the bare bands' conductivity masses, averaged over each edge's carriers at 300 K", "program": "Our DFT code and BoltzTraP2 26.3.1"}, "notes": ["A carrier's mass is the harmonic mean over directions.", "The distance to the next band is the least at one k-point, among the states within 0.1 eV of the edge.", "Spin–orbit coupling on its heavy atoms can change the masses markedly.", "Real 4f levels, which are left out, can lie within the gap, and then take the place of a band edge.", "Coordinates of k are in the reciprocal axes of the conventional cell.", "The remaining notes are on the crystal's structure and ground state.", "Er is calculated as trivalent, with its 4f electrons held in the core, so their moment and levels are left out. Its PAW file is pslibrary's, regenerated with an added f projector that was set by agreement with VASP.", "The ground state's values with spin–orbit coupling are our DFT code's without it, plus the changes that VASP finds in r²SCAN, since our DFT code can't add it with our PAW files that hold 4f electrons in the core."], "caution": "Some of these results are doubtful; see the notes after them.", "values": {"electron_mass_mₑ": 2.2, "electron_masses_by_direction_mₑ": {"in the ab plane": 4.5, "along c": 1.1}, "electron_density_of_states_mass_mₑ": 4.7, "effective_density_of_conduction_states_at_300_K_per_cm3": 2.5e+20, "conduction_bottom_at": "zone-boundary point k = (0.5, 0, 0.5)", "distance_to_the_next_conduction_band_eV": 0.29, "hole_mass_mₑ": 2.2, "hole_masses_by_direction_mₑ": {"in the ab plane": 2.5, "along c": 1.9}, "hole_density_of_states_mass_mₑ": 6.5, "effective_density_of_valence_states_at_300_K_per_cm3": 4.2e+20, "valence_top_at": "near k = (0.5, −0.08, 0.15)", "distance_to_the_next_valence_band_eV": 0.0}, "structure": {"cell": {"a": 15.31, "c": 10.658}, "sites": [["Er", "3a", 0, 0, 0], ["Er", "18f", 0.0439, 0.1592, 0.3607], ["Ir", "3b", 0, 0, 0.5], ["I", "18f", 0.0159, 0.5872, 0.1586], ["I", "18f", 0.0505, 0.1801, 0.8402]], "relaxed_in": "r²SCAN+rVV10", "starting_structure": "a calculated one from the Materials Project"}, "ground_state": {"method": "r²SCAN+rVV10", "program": "our DFT code", "energy_above_hull_meV_per_atom": 0, "magnetic_order_without_4f_moments": "none"}, "notes_on_the_results": {"notes": ["The gap of these bands, 0.35 eV, is well under HSE06's with spin–orbit coupling, 0.63, so their edges may be other states than the real ones, or have other shapes.", "The remaining notes are on the crystal's structure and ground state.", "The ground state's band edges weren't searched for again with spin–orbit coupling, so its gap with that may be too wide.", "In r²SCAN+rVV10, a gap as narrow as this crystal's is often half the real one, or less."], "on_the_method": {"known_error": "These bands' gap is far from HSE06's, which our tests don't cover, and a light band's mass can then be off by a factor of two or more."}}, "run_times": {"this_property": ["Our DFT code, r²SCAN+rVV10 single point with band energies, 6 runs (20 atoms, 28 k-points): from 19 s (bands at 19 k-points) to 2.9 min (bands at 320 k-points) on 16 vCPUs (AMD EPYC), summing to 9.2 min.", "Our DFT code, r²SCAN+rVV10 single point with band energies (20 atoms, 28 k-points, bands at 1 k-point): 30 s on 4 vCPUs (AMD EPYC).", "BoltzTraP2, band interpolation and Boltzmann transport (20 atoms, 6 bands, 437 irreducible k-points): 10 s on 4 vCPUs (AMD EPYC).", "Together these used 2.5 vCPU-hours."]}}